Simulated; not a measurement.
{"fragment": "Al(dmap)", "formula": "AlC5H12NO", "abbreviations": {"dmap": "1-dimethylamino-2-propoxide, C5H12NO"}, "face": "NiAl(110)", "about": "Part of a network of reactions for the thermal atomic layer deposition of NiAl on itself. The slab was cut from the crystal at rev-vdW-DF2's lattice (a = 2.881 Å), and is 6.2 Å thick, with its lowest 50% of atoms held and Al and Ni outermost. In rev-vdW-DF2 it had the lowest surface energy of 8 endings of 5 low-index faces that aren't polar, each in its smallest cell, at chemical potentials midway between those of the film's equilibria with its two neighbouring solids. In rev-vdW-DF2's tests of this slab with Cl, CO and an adatom, a finer k-mesh than the energies' moved an energy of adsorption by up to 0.02 eV (1.2%), a wider cell (where the site was the same) by 0.01 eV (1.1%), and more held layers by 0.04 eV (2.9%), where the percentages are of those energies' mean size.", "method": "Plane-wave PAW DFT. rev-vdW-DF2 made the structures and vibrations, from starts that learned potentials proposed, and r²SCAN+rVV10, optB88-vdW and RPBE are single points on those structures. optB88-vdW is close kin to rev-vdW-DF2, so their agreement shows little, and RPBE has no dispersion, so it binds large fragments too weakly. A star marks what is adsorbed. Each fragment is alone in its cell on a clean face, where a film that grows is crowded and rough. Energies are electronic, with no zero-point energy unless they say so. The slab is Al32Ni32, with its lowest 32 atoms held, in a cell of 0.94 nm² by 25 Å, with a dipole correction. Its k-mesh is 2×2 shifted for structures and 3×3 for energies, which are extrapolated from a Gaussian smearing of 0.2 eV. Each energy had a search for lower electronic states. rev-vdW-DF2's also tested for a magnet, and the other methods have spin only where it found one. Free molecules and solids were relaxed in rev-vdW-DF2 too, in cells and meshes of their own, and each method has one cutoff for them and the slab. Atoms count as bonded within 1.22 times the sum of their covalent radii plus 0.1 Å, and hollows of different stacking aren't told apart. Wavenumbers are with the slab held still, so by the reduced mass the stretch of a bond to one of its atoms is too low, by up to about half where that atom is much the lighter.", "search": "The learned potential PET-MAD relaxed 112 starts, which were made by docking it at random sites. It then tried 96 changes to the lowest. Another learned potential relaxed 144 more starts. DFT relaxed 5 of the proposed structures.", "known_errors": ["Against 9 binding energies of H, O and small molecules on Ru, Rh and Ir, derived from measurements, the mean absolute error was 0.33 eV (29% of the mean size) in rev-vdW-DF2, 0.49 (43%) in r²SCAN+rVV10, 0.33 (29%) in optB88-vdW and 0.29 (25%) in RPBE. In rev-vdW-DF2, all of them were too strong. RPBE's error is mostly that of NH₃ and two alkanes, which it binds too weakly or not at all. In rev-vdW-DF2, 7 differences between them of over 0.2 eV (0.61 on average) were 25% off, and 100% had the right sign. So rev-vdW-DF2 missed our pass mark (0.2 eV and 25%, with differences under 50% off and 85% right in sign). Trends between faces are barely tested. No measured case had a halogen, a precursor or a large ligand, or was on Mo or a compound.", "In all 26 whole reactions that were checked against tabulated enthalpies (of metal halides, carbonyls and RuO₄), all four methods put the way from the gaseous precursor to the film too far uphill, by a mean 1.6 to 1.9 eV a molecule (47% to 57% of the mean size). Their spread doesn't show this error, and how it's shared among the steps is unknown.", "A random 75 early fragments were searched again, about three times as hard and from another seed. In rev-vdW-DF2 that found a state over 0.1 eV lower (3% of a mean formation energy) in 6 of them, by at most 0.8 eV. The larger ones among them had had about 50 to 65 starts on PET-MAD, where later ones have 112."], "formation_energy_eV": {"reaction": "Al(solid) + 5 CH4(g) + H2O(g) + NH3(g) → Al(dmap)* + 6.5 H2(g)", "rev-vdW-DF2": 1.93, "r²SCAN+rVV10": 2.25, "optB88-vdW": 1.7, "RPBE": 4.01, "range": "2.31 eV, 93% of their mean size (0.55 eV without RPBE)", "signs": "agree"}, "in_rev-vdW-DF2": {"bonded": "Al to 2 Al and 2 Ni", "bonds_to_the_slab_Å": {"Al1–Ni(s)": [2.38, 2.4], "Al1–Al(s)": [2.86, 2.87]}, "own_bonds_Å": {"C2–C6": 1.52, "Al1–O8": 1.75, "C6–O8": 1.41, "C6–C9": 1.53, "Al1–N12": 2.12, "C9–N12": 1.49, "N12–C13": 1.48, "N12–C17": 1.49}, "bader_charge_e": 0.94, "bader_charges_e": {"Al1": 1.83, "C2": 0.03, "C6": 0.56, "O8": -1.33, "C9": 0.27, "N12": -1.12, "C13": 0.28, "C17": 0.27}, "work_function_eV": {"clean": 4.89, "with_it": 3.18}, "d_band_centre_of_the_bonded_atoms_when_clean_eV": -1.53, "largest_move_of_a_slab_atom_Å": 0.13, "wavenumbers_cm-1": "28 39 48 75 105 120 141 146 221 236 252 267 283 302 345 396 433 470 486 545 688 812 857 912 937 980 999 1066 1081 1086 1120 1164 1170 1223 1256 1293 1316 1346 1354 1392 1413 1424 1428 1432 1441 1447 1450 1451 2834 2908 2912 2917 2939 2970 2988 2999 3005 3024 3027 3034", "poses_and_their_eV_above_it_on_the_structures_mesh": [["Al to 2 Al and 2 Ni; O to 1 Al", 0.0], ["Al to 2 Al and 2 Ni", 0.0], ["Al to 2 Al and 2 Ni; O to 1 Al", 0.07]], "structure_Å": "Al1 0.00 0.00 1.85; C2 -1.31 1.68 5.18; H3 -0.82 2.57 4.77; H4 -1.08 1.60 6.26; H5 -2.40 1.79 5.07; C6 -0.84 0.44 4.42; H7 -1.36 -0.45 4.85; O8 -1.15 0.55 3.06; C9 0.68 0.25 4.55; H10 0.98 -0.12 5.54; H11 1.17 1.23 4.38; N12 1.17 -0.67 3.49; C13 2.64 -0.59 3.39; H14 3.00 -1.26 2.60; H15 3.10 -0.88 4.36; H16 2.94 0.44 3.15; C17 0.77 -2.07 3.77; H18 1.17 -2.72 2.98; H19 1.18 -2.39 4.75; H20 -0.32 -2.16 3.78; Al(s) 1.70 -1.22 -0.10; Al(s) -1.76 1.23 -0.06; Ni(s) -0.81 -1.13 -0.11; Ni(s) 0.78 1.14 -0.09"}, "run_times": ["a search for a fragment's poses with the learned potential PET-MAD (84 atoms): 1,040 s on 16 vCPUs (AMD EPYC).", "relaxations with a learned potential, and not DFT (84 atoms): 41 s on one shared H100.", "rev-vdW-DF2 relaxation of a slab, 6 runs (64 to 84 atoms): 23 to 361 s each on 16 vCPUs (AMD EPYC).", "rev-vdW-DF2 single point on a slab, with a search for lower electronic states, 4 runs (64 to 84 atoms): 12 to 292 s each on 16 vCPUs (AMD EPYC).", "r²SCAN+rVV10 single point on a slab, with a search for lower electronic states, 2 runs (64 to 84 atoms): 68 to 137 s each on 16 vCPUs (AMD EPYC).", "optB88-vdW single point on a slab, with a search for lower electronic states, 2 runs (64 to 84 atoms): 25 to 67 s each on 16 vCPUs (AMD EPYC).", "RPBE single point on a slab, with a search for lower electronic states, 2 runs (64 to 84 atoms): 17 to 52 s each on 16 vCPUs (AMD EPYC).", "rev-vdW-DF2 force constants of an adsorbate by finite differences in the DFT code, 4 runs (84 atoms): 424 to 605 s each on 16 vCPUs (AMD EPYC)."]}